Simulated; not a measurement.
{"formula": "YCuO2", "space_group": "P6_3/mmc", "property": "point defect", "of": {"defect": "Cu vacancy"}, "method": {"name": "HSE06 supercell at one k-point, with the atoms held where r²SCAN left them after a search in PBEsol, and corrected for its size", "program": "VASP 6.6.1, with our DFT code for the band gap and the permittivities, and pydefect 0.10.1 for the correction", "known_error": "This sort of defect wasn't checked systematically, but donors' levels deeper than 0.1 eV were 0.3 eV from measured ones on average, and anion vacancies' 0.5 eV; it binds localised holes less deeply than our study in r²SCAN, by up to 2 eV in the widest gaps."}, "notes": ["Charges from +1 to −1 were calculated, in a supercell of 72 atoms whose images lie 10.6 Å apart. There, at one mean-value k-point, away from Γ, VASP relaxed eight defect structures with PBEsol, and then, with r²SCAN, the best at each charge that the defect held. A relaxation stops, often at its first step in the second functional, once it is predicted to gain under 4 meV more in the first or 8 meV in the second, and that gain is counted. One that runs out of steps may have up to 50 meV left. The size correction (after Kumagai and Oba) uses a static permittivity of 7.7 to 11.6 by axis.", "The remaining notes are on the crystal's structure and ground state.", "r²SCAN binds monovalent Cu in oxides too weakly against divalent Cu and the metal, by about 0.1 eV for each Cu atom in our test against measurement. So it makes Cu₂O unstable against CuO and Cu, though the real one is stable.", "r²SCAN puts Cu's and Ag's filled d levels too high, so such a compound's gap is typically 0.8 to 1.5 eV too narrow, and can close."], "caution": "Some of these results are doubtful; see the notes after them.", "values": {"host_band_gap_eV": 3.95, "stable_charges": [0, -1], "further_charges_may_be_stable": true, "transition_levels": [{"charges": "0/-1", "above_valence_band_eV": null, "below_conduction_band_eV": null}]}, "structure": {"cell": {"a": 3.533, "c": 11.329}, "sites": [["Y", "2a", 0, 0, 0], ["Cu", "2c", "1/3", "2/3", 0.25], ["O", "4f", "1/3", "2/3", 0.0904]], "relaxed_in": "r²SCAN", "starting_structure": "a calculated one from the Materials Project"}, "ground_state": {"method": "r²SCAN", "program": "our DFT code", "energy_above_hull_meV_per_atom": 20, "magnetic_order": "none"}, "notes_on_the_results": {"notes": ["VASP then ran HSE06 on two of the defect's structures and on the perfect cell, with the atoms held. Those are the states that were stable in r²SCAN or might become so, and the hybrid hasn't tested any other charge. The valence-band top is the perfect cell's highest level, moved by r²SCAN's step from its k-point to the true top, and the gap of 3.9 eV is HSE06's by our DFT code.", "As the Fermi level rises through the gap, the defect's charge goes from 0 to −1. (0/−1) isn't settled: at a charge of 0, the study in r²SCAN, with self-interaction taken out, traps its hole, and the hybrid binds it less than that study does, and by under 0.6 eV if at all, on a structure from that study. It isn't known whether the defect can turn positive.", "Counting from the valence-band top, the study from r²SCAN's energies, in the same gap, has (0/−1) at 0.58 eV. That study's energy at a charge of 0 isn't plain r²SCAN's, whose self-interaction tends to spread a carrier. The trapped hole's energy is taken from its orbital, as calculated in the same structure without that carrier.", "At a charge of −1, its 2 nearest O (at first 1.81 Å away) move about 0.05 Å outwards.", "With self-interaction taken out, the study in r²SCAN traps a hole 0.58 eV from the valence-band top, at a charge of 0. Methods can differ by half an eV or more on such a carrier, even on one structure.", "These further numbers aren't settled. A state at a charge of 0 isn't counted, since a carrier is bound less than in r²SCAN with its self-interaction taken out. If it is counted, then by HSE06's own states, at 0 and −1, (0/−1) lies 0.18 eV above the valence-band top. The energy of so spread a hole depends on the cell. At its one k-point, the perfect crystal's highest filled level lies 0.04 eV below the valence-band top, and the hole gains up to 0.12 eV by exchange with itself.", "No starting structure put a second hole into the first one's distortion, so a state with two may lie lower than any here, which would deepen its level or add one.", "HSE06 often makes so wide a gap too narrow, by a few tenths of an eV or, in the widest, by over 2 eV, so levels may lie further from one edge or both than is given, and one just inside the true gap may be missed."]}, "run_times": {"this_property": ["Our DFT code, r²SCAN single point (8 atoms, 98 k-points): 5 s on 4 vCPUs (Intel Xeon 6975P-C).", "Our DFT code, HSE06 single point with band energies (8 atoms, 98 k-points, bands at 2 k-points): 18 s on 16 vCPUs (AMD EPYC).", "Our DFT code, r²SCAN single point with band energies (8 atoms, 192 k-points, bands at 4 k-points): 6 s on 4 vCPUs (AMD EPYC).", "Our DFT code, r²SCAN DFPT Γ-point phonons, permittivity and Born charges with their ground state (8 atoms, 98 k-points, further k-points of its own for the field's response): 65 s on 4 vCPUs (Intel Xeon Platinum 8259CL).", "pydefect, finite-size charge corrections, 11 runs: 2 to 3 s each on 4 vCPUs (AMD EPYC), summing to 30 s.", "Its runs, timed or not, include those on the perfect crystal, and the semilocal search for the defect's structures."]}}